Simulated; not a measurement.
{"formula": "Y2AgTe", "space_group": "Cmcm", "property": "orbital make-up of the electronic states", "method": {"name": "r²SCAN+rVV10, with Löwdin's projections of the states", "program": "our DFT code", "known_error": "In our tests on 61 crystals, our DFT code and VASP agreed within 0.05 eV on a centre and 1 point on a share nine times in ten, but another choice of orbitals often changes a share by 10 to 60% of itself, and typically moves a centre by 0.1 eV, or by 0.3 for an early metal's d and 0.7 for a metal's p."}, "notes": ["Our DFT code projects the states on free atoms' orbitals, made orthogonal by Löwdin's method, and our own script averages over energy, so counts and shares are approximate.", "A shell's centre is the mean energy of the middle 80% of its filled states, over all its element's atoms, and its marks are the means around their 10% and 90% points. Its count includes its share of the bonds, so a formally empty shell has one too.", "Energies are from the Fermi level, and states are counted down to −12 eV, or −17 for Y 4d, Te 5s and Te 5p. A shell may have gaps between its marks, so its centre is a mean and needn't be a level. Weight in a distant band can pull a mark far out, and the centre too.", "Densities of states are of both spins, and are converged to about 5%, except beside narrow peaks and in dips. Those at the Fermi level are averaged over about 0.1 eV, so beside a steep edge they take in its tail.", "The rest of the states lies in shells that aren't named, such as most elements' outer s, or in no orbital, as between the atoms. Most metals' empty p shells aren't projected on, so their neighbours' counts and shares take in part of that weight.", "The d shell of Y is wide enough to take in part of the neighbours' states, so its weight in the filled states and at the Fermi level can be too high.", "These states are calculated without spin–orbit coupling, which would split Te 5p."], "structure": {"cell": {"a": 4.157, "b": 23.769, "c": 4.348}, "sites": [["Y", "4c", 0, 0.0639, 0.25], ["Y", "4c", 0, 0.3289, 0.25], ["Ag", "4c", 0, 0.4591, 0.25], ["Te", "4c", 0, 0.1951, 0.25]], "relaxed_in": "r²SCAN+rVV10", "starting_structure": "a calculated one from the Alexandria database"}, "values": {"filled_shells": {"Y 4d": {"electrons_per_atom": 2.1, "centre_eV": -2.29, "lower_mark_eV": -6.6, "upper_mark_eV": -0.2}, "Ag 4d": {"electrons_per_atom": 9.7, "centre_eV": -5.21, "lower_mark_eV": -5.7, "upper_mark_eV": -4.6}, "Te 5s": {"electrons_per_atom": 1.6, "centre_eV": -12.47, "lower_mark_eV": -12.9, "upper_mark_eV": -11.7}, "Te 5p": {"electrons_per_atom": 4.5, "centre_eV": -4.15, "lower_mark_eV": -5.5, "upper_mark_eV": -2.8}}, "states_at_the_fermi_level_per_eV_per_atom": 0.57, "mean_states_per_eV_per_atom_in_ranges_from_the_fermi_level": {"−1.5 to 0 eV": 0.48, "−0.3 to 0 eV": 0.7, "0 to 0.3 eV": 0.6, "0 to 1.5 eV": 0.75}, "shares_at_the_fermi_level_percent": {"Y 4d": 76, "Te 5p": 4, "Ag 4d": 2, "the rest": 18}, "states_at_the_fermi_level_per_eV_per_atom_of_its_element": {"Y 4d": 0.86, "Ag 4d": 0.051, "Te 5s": 0.006, "Te 5p": 0.088}}, "ground_state": {"method": "r²SCAN+rVV10", "program": "our DFT code", "energy_above_hull_meV_per_atom": 21, "magnetic_order": "none"}, "notes_on_the_results": {"notes": ["Within 1.5 eV of the Fermi level the density of states, per eV and atom and averaged over about 0.1 eV, is highest (0.87) at +0.50 eV. Within 1.5 eV of the Fermi level it is lowest (0.13) at the lower end of that range."]}, "run_times": {"this_property": ["Our DFT code, r²SCAN+rVV10 single point with density of states (8 atoms, 648 k-points, 3,840-point k-mesh for the density of states): 59 s on 16 vCPUs (Intel Xeon)."]}}